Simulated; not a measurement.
{"formula": "V6C5", "space_group": "P3_112", "property": "lattice thermal conductivity", "of": {"temperature_K": 600}, "method": {"name": "the phonons' Boltzmann equation with three-phonon, four-phonon and isotope scattering but none by electrons, and wave-like tunnelling between branches, on forces from r²SCAN", "program": "The DFT code, phono3py 4.13 and FourPhonon 1.3, with our own scripts for the force constants", "known_error": "In our test on six metals, against the lattice's part in published calculations that have the electrons' scattering, three came within 15% and three were about 2 to 4 times too high, and four carbides and nitrides that we checked for their high values were 4 to 9 times too high."}, "notes": ["The conductivity is a mean over directions, for the perfect lattice as it is at 0 K, whether or not that survives to this temperature.", "The force constants were fitted to the forces in 48 randomly displaced supercells, without the long-range forces of Born charges, which need a gap.", "In r²SCAN the crystal has no gap, or one of under 0.1 eV. Heat that electrons carry, which is most of a good metal's, is left out, and so is their scattering of phonons. In our test, InAs, InSb and black phosphorus, whose calculated gaps are under 0.1 eV, came within 13% of their measured conductivities. Cu, TiC and θ-TaN came within 15% of the lattice's part in published calculations that have that scattering, but W was 4 times as high. Al was about 2 to 3.5 times as high as published even without it. TiN, HfN, TaC and NbC, which were checked for their high values, were 4 to 9 times as high as published lattice parts.", "The strongest bonds set the cubic forces' share, which says little of a loosely held atom.", "The carriers' medians are weighted by the heat that each mode carries, and that of the free path needn't be the product of the other two. These medians follow whichever modes still carry the heat, so more scattering can raise them.", "Branches are counted from the lowest at each wavevector.", "The phonons' mesh has 147 wavevectors, and a listed mode's share of the heat is that of all its equivalent wavevectors together. The modes nearest Γ also stand for the longer waves that the mesh misses, so their shares, and those of the lowest frequencies, depend on the mesh.", "Tunnelling between branches is in the conductivity, and is left out of the shares of the heat and of the medians.", "The grains' walls are taken to scatter every phonon. The values by axis within one grain have the bulk crystal's tunnelling.", "An element's sites are numbered in the order in which the structure lists them.", "The heat capacity and the diffusivity too are the vibrations' alone.", "The supercells' electrons are smeared by 0.2 eV, which weakens any anomaly that comes from the Fermi surface.", "Wavevectors q are in the reciprocal axes of the conventional cell."], "caution": "Some of these results are doubtful; see the notes after them.", "values": {"conductivity_W_per_m_K": 20, "conductivity_by_axis_W_per_m_K": {"a": 21, "b": 21, "c": 19}, "isotopically_pure_conductivity_W_per_m_K": 20, "conductivity_in_100_nm_grains_W_per_m_K": 12, "conductivity_by_axis_within_one_100_nm_grain_W_per_m_K": {"a": 12, "b": 12, "c": 11}, "frequency_below_which_heat_is_carried_in_100_nm_grains_cm-1": {"50%": 156, "90%": 209}, "percent_of_heat_by_the_lowest_three_branches_in_100_nm_grains": 51, "lattice_thermal_diffusivity_mm2_per_s": 5.3, "isochoric_heat_capacity_MJ_per_m3_K": 3.82, "heat_carriers": {"median_free_path_nm": 58, "median_speed_km_per_s": 5.0, "median_lifetime_ps": 13, "percent_of_heat_capacity_that_carries_half_the_heat": 1.2}, "frequency_below_which_heat_is_carried_cm-1": {"50%": 136, "90%": 196}, "percent_of_heat_by_frequency_cm-1": {"0 to 75": 23, "75 to 100": 7, "100 to 125": 16, "125 to 150": 9, "150 to 175": 21, "175 to 200": 15, "200 to 225": 4, "over 225": 4}, "percent_of_heat_by_branch": {"1": 26, "2": 12, "3": 23, "4": 8, "5": 11, "6": 7, "7 to 99": 14}, "modes_that_carry_the_most_heat": [{"branch": 1, "at": "q = (1/7, 0, 0)", "equivalent_wavevectors": 6, "frequency_cm-1": 58, "speed_km_per_s": 5.3, "lifetime_ps": 44, "percent_of_heat": 6.8}, {"branch": 3, "at": "q = (1/7, 0, 0)", "equivalent_wavevectors": 6, "frequency_cm-1": 97, "speed_km_per_s": 8.4, "lifetime_ps": 17, "percent_of_heat": 6.5}, {"branch": 1, "at": "q = (1/7, 0, 1/3)", "equivalent_wavevectors": 12, "frequency_cm-1": 73, "speed_km_per_s": 5.4, "lifetime_ps": 20, "percent_of_heat": 5.2}, {"branch": 3, "at": "q = (0, 0, 1/3)", "equivalent_wavevectors": 2, "frequency_cm-1": 72, "speed_km_per_s": 9.1, "lifetime_ps": 42, "percent_of_heat": 4.8}, {"branch": 5, "at": "q = (1/7, 0, 1/3)", "equivalent_wavevectors": 12, "frequency_cm-1": 120, "speed_km_per_s": 8.1, "lifetime_ps": 7.3, "percent_of_heat": 4.1}, {"branch": 2, "at": "q = (1/7, 0, 1/3)", "equivalent_wavevectors": 12, "frequency_cm-1": 74, "speed_km_per_s": 5.5, "lifetime_ps": 13, "percent_of_heat": 3.5}, {"branch": 3, "at": "q = (1/7, 0, 1/3)", "equivalent_wavevectors": 12, "frequency_cm-1": 102, "speed_km_per_s": 5.1, "lifetime_ps": 19, "percent_of_heat": 3.0}, {"branch": 5, "at": "q = (1/7, 1/7, 1/3)", "equivalent_wavevectors": 6, "frequency_cm-1": 168, "speed_km_per_s": 6.4, "lifetime_ps": 17, "percent_of_heat": 2.4}], "heat_capacity_weighted_anharmonic_linewidth_percent_of_frequency": 0.79, "cubic_forces_at_classical_thermal_displacements_percent_of_harmonic": 15, "four_phonon_percent_of_heat_carrying_phonons_scattering": 4, "tunnelling_percent_of_conductivity": 5}, "structure": {"cell": {"a": 5.083, "c": 14.3}, "sites": [["V", "6c", 0.1357, 0.2475, 0.4094], ["V", "6c", 0.1109, 0.5844, 0.2509], ["V", "6c", 0.4719, 0.2223, 0.2518], ["C", "3a", 0.1078, 0.8922, "1/3"], ["C", "3a", 0.4439, 0.5561, "1/3"], ["C", "3a", 0.7798, 0.2202, "1/3"], ["C", "3b", 0.4461, 0.5539, "5/6"], ["C", "3b", 0.7798, 0.2202, "5/6"]], "relaxed_in": "r²SCAN", "starting_structure": "a measured one from the Crystallography Open Database"}, "ground_state": {"method": "r²SCAN", "program": "dft", "energy_above_hull_meV_per_atom": 0, "magnetic_order": "none"}, "notes_on_the_results": {"notes": ["Its phonons live so long that scattering by electrons, which is left out, may well dominate. So the conductivity may be several times too high, and fall too fast with temperature.", "The conductivity would be 4% higher without four-phonon scattering, and 1% higher in the relaxation-time approximation.", "Our own correction for the longest sound waves, which phono3py's mesh samples poorly, gives 14% of the conductivity.", "Tunnelling isn't calculated again for the mean values without four-phonon scattering, with one isotope of each element and in grains, but is held at 0.95 W/(m K).", "By the fitted force constants, the lowest optical mode at Γ is 127 cm⁻¹, moving the atoms mostly perpendicular to c, with 87% of its kinetic energy on V (31% on V3 and 29% on V2) and 13% on C; and the lowest mode of the waves that double the cell, at A, is 67 cm⁻¹, moving the atoms mostly perpendicular to c, with 84% of its kinetic energy on V (30% on V1 and 29% on V3) and 16% on C.", "A separate calculation of its harmonic spectrum, by frozen waves, found no imaginary mode at its own wavevectors.", "The remaining notes are on the crystal's structure and ground state.", "Learned potentials relaxed some other structures of this formula and put them higher, and DFT didn't calculate them, so one may still be lower."]}, "run_times": {"this_property": ["Drawing of randomly displaced supercells: 3 s on 4 vCPUs (AMD EPYC).", "r²SCAN single point, 52 runs: from 51 s (99 atoms, 18 k-points) to 6.6 min (165 atoms, 36 k-points) on 16 vCPUs (AMD EPYC), summing to 2.0 h.", "phono3py and FourPhonon, phonon Boltzmann transport with three-phonon scattering and randomly sampled four-phonon processes, after a fit of force constants to given forces (33 atoms, 147 three-phonon q-points): 8.0 min on 16 vCPUs (AMD EPYC).", "Together these used 35 vCPU-hours."]}}